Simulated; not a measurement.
{"formula": "Sr2Au2Sb", "space_group": "Immm", "property": "orbital make-up of the electronic states", "method": {"name": "r²SCAN+rVV10, with Löwdin's projections of the states", "program": "our DFT code", "known_error": "In our tests on 61 crystals, our DFT code and VASP agreed within 0.05 eV on a centre and 1 point on a share nine times in ten, but another choice of orbitals often changes a share by 10 to 60% of itself, and typically moves a centre by 0.1 eV, or by 0.3 for an early metal's d and 0.7 for a metal's p."}, "notes": ["Our DFT code projects the states on free atoms' orbitals, made orthogonal by Löwdin's method, and our own script averages over energy, so counts and shares are approximate.", "A shell's centre is the mean energy of the middle 80% of its filled states, over all its element's atoms, and its marks are the means around their 10% and 90% points. Its count includes its share of the bonds, so a formally empty shell has one too.", "Energies are from the Fermi level, and states are counted down to −12 eV, or −17 for Sb 5s and Sb 5p. A shell may have gaps between its marks, so its centre is a mean and needn't be a level. Weight in a distant band can pull a mark far out, and the centre too.", "Densities of states are of both spins, and are converged to about 5%, except beside narrow peaks and in dips. Those at the Fermi level are averaged over about 0.1 eV, so beside a steep edge they take in its tail.", "The rest of the states lies in shells that aren't named, such as most elements' outer s, or in no orbital, as between the atoms. Most metals' empty p shells aren't projected on, so their neighbours' counts and shares take in part of that weight.", "The empty d shell of Sr is projected on for the shares, and not for the counts.", "The d shell of Sr is wide enough to take in part of the neighbours' states, so its weight at the Fermi level can be too high.", "These states are calculated without spin–orbit coupling, which would split Au 5d and Sb 5p."], "values": {"filled_shells": {"Au 5d": {"electrons_per_atom": 9.8, "centre_eV": -4.99, "lower_mark_eV": -5.8, "upper_mark_eV": -4.0}, "Sb 5s": {"electrons_per_atom": 1.8, "centre_eV": -9.61, "lower_mark_eV": -10.3, "upper_mark_eV": -4.5}, "Sb 5p": {"electrons_per_atom": 4.4, "centre_eV": -2.87, "lower_mark_eV": -5.7, "upper_mark_eV": -1.2}}, "states_at_the_fermi_level_per_eV_per_atom": 0.4, "mean_states_per_eV_per_atom_in_ranges_from_the_fermi_level": {"−1.5 to 0 eV": 0.23, "−0.3 to 0 eV": 0.32, "0 to 0.3 eV": 0.53, "0 to 1.5 eV": 0.62}, "shares_at_the_fermi_level_percent": {"Sr 4d": 46, "Sb 5p": 14, "Au 5d": 5, "Sb 5s": 3, "the rest": 32}, "states_at_the_fermi_level_per_eV_per_atom_of_its_element": {"Sr 4d": 0.45, "Au 5d": 0.048, "Sb 5s": 0.061, "Sb 5p": 0.29}}, "structure": {"cell": {"a": 4.625, "b": 6.656, "c": 8.784}, "sites": [["Sr", "4i", 0, 0, 0.2911], ["Au", "4g", 0, 0.2926, 0], ["Sb", "2b", 0, 0.5, 0.5]], "relaxed_in": "r²SCAN+rVV10", "starting_structure": "a calculated one from the Alexandria database"}, "ground_state": {"method": "r²SCAN+rVV10", "program": "our DFT code", "energy_above_hull_meV_per_atom": 101, "magnetic_order": "none"}, "notes_on_the_results": {"notes": ["Within 1.5 eV of the Fermi level the density of states, per eV and atom and averaged over about 0.1 eV, is highest (0.76) at the upper end of that range. Within 1.5 eV of the Fermi level it is lowest (0.13) at −0.60 eV."]}, "run_times": {"this_property": ["Our DFT code, r²SCAN+rVV10 single point with density of states, 2 runs (5 atoms, 9×9×9 k-mesh, 17×17×17 k-mesh for the density of states): 24 to 25 s each on 16 vCPUs (AMD EPYC).", "Of these, the runs added for the analysis of the shells (methods run: r²SCAN+rVV10) used 6.4 vCPU-minutes.", "Of these, the runs added for the analysis of the Fermi level (methods run: r²SCAN+rVV10) used 6.7 vCPU-minutes.", "A calculation may also rest on runs that weren't added for it."]}}